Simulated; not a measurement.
{"material": "P31c Si₃N₄(10-10) on Pm-3m FeCo(110)", "what": "A dielectric film's permittivity, and the inverse capacitance of its ideal interface, calculated in r²SCAN+rVV10", "check_against_measurements": "The interface capacitance from this method failed its check against measurements, so it is only an ideal, abrupt interface's and shouldn't be taken for a real device's. On six measured capacitors it did worse than guessing, being about 60 m²/F too low for two of amorphous Al₂O₃, for which sapphire stood in, and from 7 too low to 9 too high for the others. The permittivities were far better than guessing, but also missed the bars that were set beforehand: the static one through a few crystals with soft modes, and the electronic one narrowly.", "cell": {"method": "Both lattices are from r²SCAN+rVV10 in VASP, and the electrode is strained to fit the film. This is the pair's smallest fit, whose faces needn't be those that would grow. The learned potential PET-MAD, with D3's dispersion, relaxed 32 placings and chose the endings and how the two lie. The potential has no spin, so it held the electrode rigid, with stand-ins for any Fe or Co. r²SCAN+rVV10 in our DFT code then relaxed the stack to 0.01 eV/Å, within any symmetry that it nearly had, and with the electrode's last 3 Å held where that potential left it. In DFT the electrode started as a ferromagnet. It wasn't searched for unstable modes, and nothing tests whether the two would react.", "film": {"bulk_lattice_lengths_A": [7.744, 7.744, 5.614], "atoms": 112, "thickness_between_outer_atoms_A": 26.9, "plane_at_the_interface_before_relaxing": "3 N"}, "electrode": {"bulk_lattice_lengths_A": [2.828, 2.828, 2.828], "atoms": 40, "thickness_between_outer_atoms_A": 8.3, "plane_at_the_interface_before_relaxing": "4 Fe and 4 Co", "strain_in_the_plane": "−0.8% and −3.2%"}, "shortest_distance_across": "2.00 Å, from the electrode's Co to the film's N"}, "definitions": "The permittivity is along the film's normal. For a film of thickness t, 1/C per area is t/(ε ε₀) plus this one interface's inverse capacitance, and a capacitor's other interface adds its own. t counts from where the film would begin if all its atoms had the density of its middle, and each Å by which that plane is moved into the film adds 11.29/ε m²/F. A negative value only means that the film acts thinner than t. The added oxide thickness is the same quantity in Å of SiO₂. The electrode's imperfect screening is included. A small part of that, the Fermi level's rise within its bands, was worked out from its levels outside the program. Here t counts from 1.15 Å above the electrode's highest atom. Our DFT code's own output counts t from the input's dielectric_boundary, midway between the two sides, and lacks that small part, so it prints another value.", "with_relaxed_ions": {"method": "r²SCAN+rVV10, on 5×4 k-points with 0.15 eV of Gaussian smearing. A charged sheet over the film draws in 3×10¹² electrons per cm², and the values come from a straight line through the potential's change in the film. The ions relax in its field, at 0 K, with the film free along its normal and in shear but clamped in its plane. Constant forces cancel those that the first relaxation left.", "program": "Our DFT code (PAW, 500 eV)", "known_error": "The permittivity was a median of 4% from measurements at room temperature, on 39 crystals, but four of the five measured above 30 came out 18 to 110% too high. The inverse capacitance failed its check, and in trials on about 40 stacks a thicker film, a tighter relaxation or an electrode's finer k-mesh moved it by up to 0.8 m²/F, but for one that then fell into another structure.", "moment_of_the_cell_bohr_magnetons": 95.3, "errors_from_the_lines_bend_and_any_leak_alone": {"permittivity": 0.007, "inverse_capacitance_m2_per_F": 0.02}, "static_permittivity": 7.84, "inverse_interface_capacitance_m2_per_F": -0.8, "added_oxide_thickness_A": -0.3}, "with_frozen_ions": {"method": "r²SCAN+rVV10, on 5×4 k-points with 0.15 eV of Gaussian smearing. A charged sheet over the film draws in 3×10¹² electrons per cm², and the values come from a straight line through the potential's change in the film. The ions are frozen.", "program": "Our DFT code (PAW, 500 eV)", "known_error": "The permittivity was 5% too high on average, against 36 measured crystals. This inverse capacitance wasn't compared with measurements. A k-mesh twice as fine moved it by up to 0.3 m²/F on ten electrodes. VASP repeated it within 0.5 on five of the six stacks that had a value in both codes.", "moment_of_the_cell_bohr_magnetons": 95.3, "errors_from_the_lines_bend_and_any_leak_alone": {"permittivity": 0.003, "inverse_capacitance_m2_per_F": 0.03}, "electronic_permittivity": 4.07, "inverse_interface_capacitance_m2_per_F": -1.7, "added_oxide_thickness_A": -0.6}, "bulk_crystal": {"method": "The dielectric response of the film's bulk crystal in r²SCAN+rVV10, along the film's normal, at 0 K and in a fixed cell", "program": "our DFT code", "known_error": "Against measurements, the electronic value was 5% too high on average (41 crystals). The static one was a median of 5% off (43), but up to 60% too high where a mode is soft, and over three times too high in rutile.", "pressure_at_this_lattice_GPa": 0.0, "static_permittivity": 7.84, "electronic_permittivity": 4.07}, "structure": {"about": "As relaxed above. The first 112 atoms are the film's.", "cell_in_the_plane_A": [[5.614, 0.0], [0.0, 7.744]], "symbols": "N N N Si Si Si Si N N N N N Si Si Si Si N N N N N Si Si Si Si N N N N N N Si Si Si Si N N N N N Si Si Si Si N N N N N Si Si Si Si N N N N N N Si Si Si Si N N N N N Si Si Si Si N N N N N Si Si Si Si N N N N N N Si Si Si Si N N N N N Si Si Si Si N N N N N Si Si Si Si N N N Fe Co Fe Co Fe Co Fe Co Fe Co Fe Co Fe Co Fe Co Fe Co Fe Co Fe Co Fe Co Fe Co Fe Co Fe Co Fe Co Fe Co Fe Co Fe Co Fe Co", "positions_A": "2.89 0.11 41.84; 1.00 2.41 42.44; 1.58 5.21 42.28; 0.80 3.90 41.74; 1.95 1.47 41.54; 1.84 6.45 41.23; 4.24 7.46 40.59; 0.22 6.68 40.35; 3.11 6.28 40.04; 5.56 3.88 40.21; 1.62 1.67 39.87; 4.36 1.22 39.69; 5.68 2.31 39.42; 5.68 5.31 39.16; 2.88 1.36 38.75; 2.88 6.12 38.38; 1.54 5.06 38.18; 4.45 5.52 37.90; 2.61 7.72 37.77; 0.25 2.68 37.73; 3.07 2.65 37.64; 1.66 3.59 37.28; 4.51 2.57 36.67; 4.58 5.50 36.17; 2.91 0.22 36.09; 4.43 1.04 35.86; 3.14 6.31 35.59; 1.72 3.88 35.57; 4.55 3.88 35.56; 0.33 6.34 35.55; 1.63 1.03 35.25; 5.71 0.23 35.01; 1.75 5.51 34.99; 1.74 2.57 34.44; 4.55 3.57 33.86; 0.32 2.64 33.45; 3.12 2.68 33.43; 5.39 0.01 33.33; 1.64 5.57 33.26; 4.44 5.04 32.94; 5.72 6.18 32.68; 5.71 1.36 32.29; 2.91 5.23 32.13; 2.90 2.32 31.74; 1.63 1.17 31.47; 4.43 1.70 31.17; 2.59 3.89 31.09; 0.32 6.55 30.99; 3.13 6.51 30.97; 1.74 7.44 30.56; 4.55 6.44 29.98; 4.55 1.64 29.44; 2.91 4.11 29.41; 4.44 4.91 29.16; 3.13 2.47 28.88; 1.75 7.76 28.86; 4.56 7.76 28.86; 0.32 2.47 28.84; 1.63 4.91 28.55; 5.71 4.11 28.31; 1.74 1.64 28.28; 1.74 6.44 27.73; 4.55 7.44 27.16; 0.32 6.51 26.74; 3.13 6.55 26.72; 5.39 3.88 26.62; 1.63 1.70 26.55; 4.44 1.17 26.24; 5.71 2.31 25.97; 5.71 5.23 25.59; 2.91 1.36 25.42; 2.91 6.19 25.04; 1.63 5.04 24.77; 4.44 5.57 24.46; 2.59 7.76 24.39; 0.32 2.68 24.28; 3.13 2.64 24.27; 1.75 3.57 23.86; 4.55 2.57 23.27; 4.55 5.51 22.73; 2.91 0.24 22.70; 4.44 1.04 22.45; 3.12 6.34 22.17; 1.75 3.89 22.16; 4.56 3.88 22.14; 0.31 6.34 22.14; 1.63 1.04 21.85; 5.72 0.24 21.59; 1.74 5.52 21.58; 1.75 2.57 21.04; 4.55 3.57 20.44; 0.34 2.65 20.04; 3.13 2.67 20.01; 5.42 7.77 19.90; 1.61 5.56 19.86; 4.43 5.05 19.53; 5.72 6.19 19.25; 0.15 1.37 18.88; 2.88 5.27 18.73; 2.89 2.31 18.32; 1.63 1.17 17.98; 4.49 1.81 17.79; 2.54 3.91 17.70; 0.31 6.51 17.56; 3.09 6.56 17.61; 1.71 7.42 16.95; 4.50 6.44 16.62; 4.61 1.70 16.08; 2.84 4.05 16.03; 4.31 5.02 15.64; 3.12 2.40 15.54; 4.50 0.06 15.57; 3.02 4.66 6.00; 4.42 2.72 6.00; 3.02 2.72 8.04; 4.42 4.66 8.04; 3.02 4.66 10.07; 4.43 2.72 10.06; 3.01 2.72 12.05; 4.45 4.66 12.04; 2.98 4.79 13.94; 4.41 2.72 13.95; 3.02 0.79 6.00; 4.42 6.59 6.00; 3.02 6.59 8.04; 4.42 0.79 8.04; 3.02 0.78 10.07; 4.43 6.60 10.07; 3.02 6.60 12.10; 4.42 0.79 12.10; 2.95 0.73 14.26; 4.46 6.59 13.99; 0.21 4.66 6.00; 1.62 2.72 6.00; 0.21 2.72 8.04; 1.62 4.66 8.04; 0.21 4.66 10.05; 1.62 2.72 10.06; 0.23 2.73 12.09; 1.58 4.66 12.06; 0.21 4.62 14.30; 1.68 2.75 14.08; 0.21 0.79 6.00; 1.62 6.59 6.00; 0.21 6.59 8.04; 1.62 0.79 8.04; 0.21 0.79 10.08; 1.62 6.60 10.06; 0.23 6.60 12.10; 1.63 0.79 12.12; 0.26 0.79 14.16; 1.60 6.60 14.15"}, "run_times": ["structure search with the learned potential PET-MAD and D3 (152 atoms): 614 s on 16 vCPUs (AMD EPYC).", "r²SCAN+rVV10 relaxation of the stack in our DFT code (152 atoms): 1,219 s on 32 vCPUs (AMD EPYC).", "r²SCAN+rVV10 gating of the stack with frozen ions in our DFT code (152 atoms): 1,222 s on 32 vCPUs (AMD EPYC).", "r²SCAN+rVV10 gating of the stack with relaxed ions in our DFT code (152 atoms): 4,029 s on 60 vCPUs (Intel Xeon).", "r²SCAN+rVV10 dielectric response of the bulk crystal in our DFT code (28 atoms): 87 s on 16 vCPUs (AMD EPYC)."]}